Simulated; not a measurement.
{"formula": "Hf2(PO4)2(SO4)", "space_group": "Cc", "property": "orbital make-up of the electronic states", "method": {"name": "r²SCAN, with Löwdin's projections of the states", "program": "our DFT code", "known_error": "In our tests on 61 crystals, our DFT code and VASP agreed within 0.05 eV on a centre and 1 point on a share nine times in ten, but another choice of orbitals often changes a share by 10 to 60% of itself, and typically moves a centre by 0.1 eV, or by 0.3 for an early metal's d and 0.7 for a metal's p."}, "notes": ["Our DFT code projects the states on free atoms' orbitals, made orthogonal by Löwdin's method, and our own script averages over energy, so counts and shares are approximate.", "A shell's centre is the mean energy of the middle 80% of its filled states, over all its element's atoms, and its marks are the means around their 10% and 90% points. Its count includes its share of the bonds, so a formally empty shell has one too.", "What a shell has below the lowest energy that is counted, as in the 2s bands of N, O and F, is left out, so its count can be short.", "Energies are from the valence-band top, and states are counted down to −12 eV. A shell may have gaps between its marks, so its centre is a mean and needn't be a level. Weight in a distant band can pull a mark far out, and the centre too.", "The shares of the highest filled and the lowest empty state are means over any states that are degenerate with them. Those within 0.3 eV can differ, since a flatter band nearby can outweigh that state.", "The rest of the states lies in shells that aren't named, such as most elements' outer s, or in no orbital, as between the atoms. Most metals' empty p shells aren't projected on, so their neighbours' counts and shares take in part of that weight.", "These states are calculated without spin–orbit coupling, which would split Hf 5d.", "The remaining notes are on the crystal's structure and ground state.", "The gap in r²SCAN is typically 20 to 30% too narrow, by our tests."], "values": {"filled_shells": {"Hf 5d": {"electrons_per_atom": 1.7, "centre_eV": -4.15, "lower_mark_eV": -8.1, "upper_mark_eV": -1.3}, "P 3p": {"electrons_per_atom": 1.0, "centre_eV": -4.98, "lower_mark_eV": -6.2, "upper_mark_eV": -2.2}, "S 3p": {"electrons_per_atom": 1.2, "centre_eV": -7.01, "lower_mark_eV": -7.9, "upper_mark_eV": -3.8}, "O 2p": {"electrons_per_atom": 5.0, "centre_eV": -2.93, "lower_mark_eV": -6.9, "upper_mark_eV": -0.5}}, "shares_within_0.3_eV_of_the_valence_band_top_percent": {"O 2p": 98, "Hf 5d": 1, "the rest": 1}, "shares_within_0.3_eV_of_the_conduction_band_bottom_percent": {"Hf 5d": 74, "O 2p": 10, "P 3p": 5, "S 3p": 4, "the rest": 8}, "shares_of_the_highest_filled_state_percent": {"O 2p": 99, "the rest": 1}, "shares_of_the_lowest_empty_state_percent": {"Hf 5d": 74, "O 2p": 8, "P 3p": 5, "S 3p": 4, "the rest": 8}}, "structure": {"cell": {"a": 15.363, "b": 8.843, "c": 9.178, "beta": 124.27}, "sites": [["Hf", "4a", 0, 0.2397, 0], ["Hf", "4a", 0.2163, 0.2516, 0.6455], ["P", "4a", 0.1081, 0.0335, 0.8229], ["P", "4a", 0.2479, 0.3921, 0.3245], ["S", "4a", 0.4642, 0.1054, 0.8215], ["O", "4a", 0.0383, 0.1346, 0.8528], ["O", "4a", 0.0341, 0.0641, 0.1603], ["O", "4a", 0.0578, 0.3263, 0.4772], ["O", "4a", 0.1481, 0.3238, 0.1642], ["O", "4a", 0.1771, 0.0674, 0.483], ["O", "4a", 0.1761, 0.1324, 0.7888], ["O", "4a", 0.2485, 0.3671, 0.49], ["O", "4a", 0.2497, 0.4378, 0.7953], ["O", "4a", 0.3451, 0.3168, 0.3492], ["O", "4a", 0.3718, 0.1765, 0.804], ["O", "4a", 0.4614, 0.0576, 0.3474], ["O", "4a", 0.4623, 0.1299, 0.6622]], "relaxed_in": "r²SCAN", "starting_structure": "a calculated one from the Materials Project"}, "ground_state": {"method": "r²SCAN", "program": "our DFT code", "energy_above_hull_meV_per_atom": 0, "magnetic_order": "none"}, "run_times": {"this_property": ["Our DFT code, r²SCAN single point with density of states (34 atoms, 4×4×4 k-mesh, 8×8×8 k-mesh for the density of states): 3.5 min on 16 vCPUs (AMD EPYC)."]}}